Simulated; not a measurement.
{"formula": "CaRhIrO6", "space_group": "P-31c", "property": "electric field gradients and quadrupole couplings", "method": {"name": "r²SCAN", "program": "dft", "known_error": "These runs use the DFT code's usual PAW data, as the ground state did."}, "notes": ["The gradients are for atoms at rest. Vzz is the tensor's principal value of largest size. A coupling is the size of eQVzz/h, for the isotope's tabulated quadrupole moment Q (Stone, IAEA, INDC(NDS)-0833, 2021).", "Spin–orbit coupling is left out, which can move the gradients at and beside Ir. In our tests it moved some heavy elements' by next to nothing, and Bi's in Bi₂Se₃ by over half.", "The gradient at Ir depends on how its open d shell is filled, which spin–orbit coupling, left out here, can change. In our tests on four salts of Fe with nearly degenerate d orbitals, the splittings were mostly 1.6 to 3 times too large.", "The remaining notes are on the crystal's structure and ground state.", "The magnetic orders were compared without spin–orbit coupling, which is strong on Rh and Ir, and can change which is lowest.", "r²SCAN can choose the wrong magnetic order, or give one to a crystal that really has none."], "caution": "Some of these results are doubtful; see the notes after them.", "values": {"sites": {"Ca": {"Vzz_1e21_V_per_m2": -1.04, "asymmetry": 0.26, "isotope": "43Ca", "quadrupole_coupling_size_MHz": 1.03, "highest_NQR_line_MHz": 0.218}, "Rh": {"Vzz_1e21_V_per_m2": 3.43, "asymmetry": 0.12}, "Ir": {"Vzz_1e21_V_per_m2": 8.53, "asymmetry": 0.2, "Vzz_axis": "at 63° to its shortest bond (to O)", "isotope": "191Ir", "quadrupole_coupling_size_MHz": 168, "highest_NQR_line_MHz": 84.8}, "O": {"Vzz_1e21_V_per_m2": -5.8, "asymmetry": 0.99, "isotope": "17O", "quadrupole_coupling_size_MHz": 3.59, "highest_NQR_line_MHz": 0.952}}}, "structure": {"cell": {"a": 5.173, "c": 9.9}, "sites": [["Ca", "2b", 0, 0, 0], ["Rh", "2c", "1/3", "2/3", 0.25], ["Ir", "2d", "2/3", "1/3", 0.25], ["O", "12i", 0.0049, 0.3684, 0.644]], "relaxed_in": "r²SCAN", "starting_structure": "a calculated one from the Alexandria database"}, "ground_state": {"method": "r²SCAN", "program": "dft", "energy_above_hull_meV_per_atom": 38, "magnetic_order": "antiferromagnetic", "kind_of_order_is_decided_in_this_method": false}, "notes_on_the_results": {"notes": ["By Löwdin's projections in the DFT code, Ir's d orbitals hold 6.65 electrons, and dxy + dx²−y² − (dxz + dyz)/2 − dz² is −0.04, with z along the axis of Vzz. These counts move charge from anions to cations, so they compare only between sites with like neighbours, and to about 0.03 electron. A positive imbalance makes Vzz more positive, but uneven p orbitals, which aren't counted, often outweigh it.", "The gradient at Ir is less sure than the known error says.", "The gradients are those of the magnetic state, whose order, uneven filling of the orbitals or slight distortion can give a site a gradient or an asymmetry that the structure's symmetry forbids. Where it makes a site's atoms differ, the largest is given. Vzz runs from −5.80 to +4.65 at O. An NQR line leaves out the hyperfine field of that order, which would split it.", "Where the asymmetry is near 1, Vzz's sign and axis say little.", "The remaining notes are on the crystal's structure and ground state.", "The magnetic order is undecided, since the states that were compared may fill their orbitals differently.", "In its magnetic order, a distortion strains the crystal by up to 1.1% and shifts atoms by up to 0.02 Å, which is averaged out in the structure that is given.", "The ground state's band edges weren't searched for again with spin–orbit coupling, so its gap with that may be too wide.", "Without a U, the gap in r²SCAN of a compound with moments on an open d shell can be several times too narrow."]}, "run_times": {"this_property": ["r²SCAN single point with electric field gradients (36 atoms, 90 k-points, spin-polarised): 41 s on 16 vCPUs (Intel Xeon).", "r²SCAN single point (36 atoms, 90 k-points, spin-polarised): 50 s on 16 vCPUs (AMD EPYC).", "Together these used 24 vCPU-minutes."]}}